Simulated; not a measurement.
{"formula": "CoZn4", "space_group": "I4/mmm", "property": "plasma frequency and Fermi velocity", "method": {"name": "r²SCAN", "program": "The DFT code and BoltzTraP2 26.3.1", "known_error": "In our tests on 28 metals, its plasma frequencies missed the measured ones by 13% in the median and were mostly too high, most of all in the magnets Fe and FeSn, at 1.7 and 2.6 times the measured."}, "notes": ["BoltzTraP2 interpolated the bands from 1796 irreducible k-points. The sums over the Fermi surface are at 300 K, without spin–orbit coupling. The plasma frequency is Drude's, unscreened. All electrons are taken to have one mean free path λ, which isn't calculated. Correlations that make electrons heavier are left out.", "These are the figures of the magnetic order that is given, and can change much with that order.", "The remaining notes are on the crystal's structure and ground state.", "Another structure of this formula, one from Alexandria in space group I4/m, lies 48 meV per atom below the crystal.", "r²SCAN puts the magnetic metals Cr, Fe and Co too low in energy beside many of their compounds, so one that has been made can seem unstable, most of all where that element is among its competing phases.", "r²SCAN can give a metal moments that are too large, or that the real one lacks, and can choose the wrong order."], "values": {"plasma_frequency_eV": 5.73, "rms_fermi_velocity_1e5_m_per_s": 8.51, "resistivity_times_mean_free_path_1e-16_ohm_m2": 13.8, "lowest_plasma_frequency_eV": 4.12, "highest_plasma_frequency_eV": 6.38, "resistivity_times_mean_free_path_along_best_axis_1e-16_ohm_m2": 11.3, "resistivity_times_mean_free_path_along_worst_axis_1e-16_ohm_m2": 25.5}, "structure": {"cell": {"a": 3.016, "c": 14.528}, "sites": [["Co", "2a", 0, 0, 0], ["Zn", "4e", 0, 0, 0.1959], ["Zn", "4e", 0, 0, 0.4093]], "relaxed_in": "r²SCAN", "starting_structure": "a calculated one from the Alexandria database"}, "ground_state": {"method": "r²SCAN", "program": "dft", "energy_above_hull_meV_per_atom": 88, "magnetic_order": "antiferromagnetic"}, "notes_on_the_results": {"notes": ["The plasma frequency is 6.38 eV in the ab plane and 4.12 along c, with a root mean square of 5.73. On their own k-mesh, these sums have 0.23 states per eV and atom at the Fermi level.", "The resistivity times λ is 11.3 × 10⁻¹⁶ Ω m² in the ab plane and 25.5 along c, with a harmonic mean of 13.8."]}, "run_times": {"this_property": ["r²SCAN single point with band energies, 8 runs (10 atoms, 672 k-points, spin-polarised): from 9 s (bands at 116 k-points) to 74 s (bands at 320 k-points) on 16 vCPUs, summing to 3.3 min.", "BoltzTraP2, band interpolation and Boltzmann transport, 4 runs (10 atoms, 12 bands): from 20 s (678 irreducible k-points) to 50 s (1,796 irreducible k-points) on 4 vCPUs (AMD EPYC), summing to 2.0 min.", "Together these used 61 vCPU-minutes."]}}